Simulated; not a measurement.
{"step": "cyclo[C(C)CHCHCHCH]* + O* → cyclo[C(C)CCHCHCH]* + OH*", "face": "Ir(111)", "about": "Part of a network of reactions for the thermal atomic layer deposition of Ir on itself. The slab was cut from the crystal at rev-vdW-DF2's lattice (a = 3.859 Å), and is 11.1 Å thick, with its lowest 67% of atoms held. In rev-vdW-DF2's tests of this slab with Cl, CO and an adatom, a finer k-mesh than the energies' moved an energy of adsorption by up to 0.02 eV (1.0%), a wider cell (where the site was the same) by 0.05 eV (2.3%), and more held layers by 0.06 eV (2.9%), where the percentages are of those energies' mean size.", "method": "Plane-wave PAW DFT in our DFT code. rev-vdW-DF2 made the structures and vibrations, from starts that learned potentials proposed, and r²SCAN+rVV10, optB88-vdW and RPBE are single points on those structures. optB88-vdW is close kin to rev-vdW-DF2, so their agreement shows little, and RPBE has no dispersion, so it binds large fragments too weakly. A star marks what is adsorbed. Each fragment is alone in its cell on a clean face, where a film that grows is crowded and rough. Energies are electronic, with no zero-point energy unless they say so. The slab is Ir96, with its lowest 64 atoms held, in a cell of 1.03 nm² by 30 Å, with a dipole correction. Its k-mesh is 2×2 shifted for structures and 3×3 shifted for energies, which are extrapolated from a Gaussian smearing of 0.2 eV. Each energy had a search for lower electronic states. rev-vdW-DF2's also tested for a magnet, and the other methods have spin only where it found one. Wavenumbers are with the slab held still, so by the reduced mass the stretch of a bond to one of its atoms is too low, by up to about half where that atom is much the lighter. Reactants and products are each at their lowest found, and apart, from runs that aren't among those timed here. Atoms count as bonded within 1.22 times the sum of their covalent radii plus 0.1 Å, and hollows of different stacking aren't told apart.", "search": "The learned potential PET-MAD began 18 scans and 40 guesses with the bonds half made, and refined the lowest, which it also tried at 24 other places. Another learned potential climbed from 32 copies of the lowest tops. DFT tried 3 of the lowest paths, and a lower one may exist. Moves between sites and conformers are taken to be faster than the step. One calculator jumped between all these structures, which is the likely cause of any warning on its trajectory's energy.", "known_errors": ["Against 15 barriers of small molecules on Ru, Rh, Ir and NiAl, derived from measurements (three are those of functionals that match molecular beams, one of them RPBE), the mean absolute error was 0.41 eV (46% of the mean size) in rev-vdW-DF2, 0.50 (55%) in r²SCAN+rVV10, 0.35 (39%) in optB88-vdW and 0.16 (18%) in RPBE. On average rev-vdW-DF2 put the 7 from the gas 0.56 eV (77%) too low, the 5 splittings on the surface 0.29 eV (31%) too low and the 3 recombinations 0.28 eV (22%) too high. In rev-vdW-DF2, 29 differences between them of over 0.2 eV (0.87 on average) were 58% off, and 86% had the right sign. So rev-vdW-DF2 missed our pass mark (0.2 eV and 25%, with differences under 50% off and 85% right in sign). RPBE met it. Trends between faces are barely tested. No measured case had a halogen, a precursor or a large ligand, or was on Mo or a silicide.", "A random 162 steps were searched again on PET-MAD alone, about three times as hard and from another seed. In rev-vdW-DF2 its top was over 0.1 eV lower (about 14% of a typical barrier) in 24, and that much higher in 11. Only 10 of the lower ones were converged saddles that lead to the products, and those were at most 0.5 eV lower.", "As a test of the program alone, VASP made r²SCAN+rVV10 single points on the same structures for 1099 steps of smaller fragments without spin. Its barriers differed from our DFT code's by a mean 0.004 eV (0.6% of their mean size), and by at most 0.03."], "outcome": "The top is a saddle that was converged on DFT's forces, with a negative curvature along its mode. DFT relaxations from its two sides gave the structures before and after it. Those could stop at 0.05 eV/Å, so either may be a shelf and no true minimum.", "top_above_the_reactants_eV": {"rev-vdW-DF2": 1.67, "r²SCAN+rVV10": 1.87, "optB88-vdW": 1.56, "RPBE": 1.34, "range": "0.53 eV, 33% of their mean size (0.31 eV without RPBE)"}, "reaction_energy_eV": {"rev-vdW-DF2": 0.6, "r²SCAN+rVV10": 0.63, "optB88-vdW": 0.53, "RPBE": 0.37, "range": "0.26 eV, 49% of their mean size (0.10 eV without RPBE)", "signs": "agree"}, "rates": {"about": "By transition-state theory, at kT/h over the highest in free energy of the top and the two sides, with no tunnelling, diffusion or count of equivalent paths. Where two fragments meet, a constant is per site, and is to be multiplied by both coverages. The adsorbate's atoms vibrate harmonically on a rigid slab, with imaginary modes and those under 50 cm⁻¹ raised to that, which understates the entropy of what is loosely bound.", "°C": [200, 300, 400], "forward": {"rev-vdW-DF2_zero_point_change_to_the_top_eV": -0.14, "rev-vdW-DF2_prefactor_over_the_top_at_300_°C_per_s": "5.9e+13", "log10_rate_constant_per_s": {"rev-vdW-DF2": [-2.6, 0.3, 2.4], "r²SCAN+rVV10": [-4.8, -1.5, 0.9], "optB88-vdW": [-1.5, 1.3, 3.2], "RPBE": [1.0, 3.3, 4.9], "range": [5.8, 4.8, 4.0], "range_without_RPBE": [3.3, 2.8, 2.3]}}, "backward": {"rev-vdW-DF2_zero_point_change_to_the_top_eV": -0.12, "rev-vdW-DF2_prefactor_over_the_top_at_300_°C_per_s": "9.4e+12", "log10_rate_constant_per_s": {"rev-vdW-DF2": [2.8, 4.6, 5.8], "r²SCAN+rVV10": [0.9, 3.1, 4.6], "optB88-vdW": [3.2, 4.9, 6.2], "RPBE": [3.9, 5.5, 6.6], "range": [3.0, 2.4, 2.0], "range_without_RPBE": [2.3, 1.8, 1.6]}}}, "in_rev-vdW-DF2": {"apart": {"cyclo[C(C)CHCHCHCH]*": "C to 3 Ir; C to 1 Ir (×5)", "O*": "O to 3 Ir", "cyclo[C(C)CCHCHCH]*": "C to 3 Ir; C to 1 Ir (×2); C to 2 Ir", "OH*": "O to 2 Ir"}, "along_the_path": {"before": {"eV_against_the_top_on_the_structures_mesh": -1.38, "parting_C3–H4_Å": 1.1, "forming_H4–O11_Å": 2.99, "bonded": "C to 3 Ir; C to 1 Ir (×5); O to 3 Ir"}, "top": {"eV_against_the_top_on_the_structures_mesh": 0.0, "parting_C3–H4_Å": 1.34, "forming_H4–O11_Å": 1.28, "bonded": "C to 3 Ir; C to 1 Ir (×2); O to 2 Ir"}, "after": {"eV_against_the_top_on_the_structures_mesh": -0.88, "parting_C3–H4_Å": 2.48, "forming_H4–O11_Å": 0.98, "bonded": "C to 3 Ir; C to 1 Ir (×2); C to 2 Ir; O to 2 Ir"}}, "at_the_top": {"bonds_to_the_slab_Å": {"C1–Ir(s)": [1.99, 2.02, 2.07], "C2–Ir(s)": [2.25], "C3–Ir(s)": [2.13], "O11–Ir(s)": [2.03, 2.11]}, "own_bonds_Å": {"C1–C2": 1.44, "C2–C3": 1.52, "C3–H4": 1.34, "C3–C5": 1.41, "C5–C7": 1.42, "C2–C9": 1.43, "C7–C9": 1.39}, "bader_charge_e": -1.0, "bader_charges_e": {"C1": -0.38, "C2": -0.07, "C3": -0.26, "C5": -0.02, "C7": -0.01, "C9": -0.01, "O11": -0.81}, "work_function_eV": {"clean": 5.75, "with_it": 5.02}, "d_band_centre_of_the_bonded_atoms_when_clean_eV": -2.13, "largest_move_of_a_slab_atom_Å": 0.14, "wavenumbers_cm-1": "1273i 76 119 191 225 290 323 339 426 511 533 555 595 653 747 759 795 836 903 914 1043 1049 1072 1136 1182 1278 1323 1326 1404 1439 3112 3126 3138", "structure_Å": "C1 0.00 0.00 1.24; C2 0.47 1.05 2.11; C3 1.95 1.40 2.08; H4 2.57 0.22 2.09; C5 2.10 2.36 3.11; H6 3.02 2.90 3.32; C7 0.87 2.54 3.79; H8 0.72 3.21 4.64; C9 -0.12 1.76 3.20; H10 -1.16 1.66 3.52; O11 2.79 -0.97 1.65; Ir(s) -1.45 -0.79 0.12; Ir(s) 1.40 -0.86 0.07; Ir(s) -0.08 1.68 0.03; Ir(s) 2.67 1.67 0.09; Ir(s) 4.07 -0.78 0.08"}}, "run_times": ["a search for a fragment's poses with the learned potential PET-MAD (106 atoms): 328 s on 16 vCPUs (AMD EPYC).", "a search for a step's saddles with the learned potential PET-MAD (107 atoms): 2,288 s on 16 vCPUs (AMD EPYC).", "rev-vdW-DF2 search for a saddle and its ends in our DFT code, with the learned potential PET-MAD choosing the steps, 2 runs (107 atoms): 919 to 1,006 s each on 16 vCPUs (AMD EPYC).", "rev-vdW-DF2 relaxation of a slab in our DFT code (96 atoms): 58 s on 16 vCPUs (AMD EPYC).", "rev-vdW-DF2 single point on a slab in our DFT code, with a search for lower electronic states, 3 runs (96 to 107 atoms): 37 to 557 s each on 16 vCPUs (AMD EPYC).", "r²SCAN+rVV10 single point on a slab in our DFT code, with a search for lower electronic states, 2 runs (96 to 107 atoms): 242 to 276 s each on 16 vCPUs (AMD EPYC).", "optB88-vdW single point on a slab in our DFT code, with a search for lower electronic states, 2 runs (96 to 107 atoms): 70 to 116 s each on 16 vCPUs (AMD EPYC).", "RPBE single point on a slab in our DFT code, with a search for lower electronic states, 2 runs (96 to 107 atoms): 52 to 58 s each on 16 vCPUs (AMD EPYC).", "searches for saddles and their ends with a learned potential, and not DFT (107 atoms): 20 s on one shared H100.", "rev-vdW-DF2 force constants of an adsorbate by finite differences in our DFT code, 2 runs (107 atoms): 709 to 937 s each on 16 vCPUs (AMD EPYC)."]}